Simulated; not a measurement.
{"formula": "Cd2SnGeAs4", "space_group": "I-42m", "property": "band gap", "method": {"name": "HSE06, without phonons or spin–orbit coupling, but for the values that name the coupling", "program": "dft", "known_error": "In our tests HSE06 closed several narrow gaps, of up to 0.3 eV, and an optical one of 0.75 eV. A zero can also be false where the real crystal has a lower symmetry."}, "values": {"band_gap_eV": 0.0, "band_gap_with_spin_orbit_eV": 0.0}, "structure": {"cell": {"a": 5.876, "c": 12.243}, "sites": [["Cd", "4d", 0, 0.5, 0.25], ["Sn", "2a", 0, 0, 0], ["Ge", "2b", 0, 0, 0.5], ["As", "8i", 0.2356, 0.2356, 0.3789]], "relaxed_in": "r²SCAN+rVV10", "starting_structure": "a calculated one from the Alexandria database"}, "ground_state": {"method": "r²SCAN+rVV10", "program": "dft", "energy_above_hull_meV_per_atom": 43, "band_gap_eV": 0.0, "band_gap_with_spin_orbit_eV": 0.0, "magnetic_order": "none"}, "notes_on_the_results": {"notes": ["The bands touch, cross or nearly do, so any gap is under 0.05 eV.", "The band edges aren't followed once the gap has closed, so how far the bands overlap or have crossed is unknown.", "When HSE06 is made self-consistent with spin–orbit coupling, any gap is still under 0.05 eV.", "The remaining notes are on the crystal's structure and ground state.", "Another structure of this formula, one from the Materials Project in space group I-4, lies 40 meV per atom below the crystal."]}, "run_times": {"this_property": ["HSE06 single point with band energies (8 atoms, 75 k-points, bands at 3 k-points): 21 s on 16 vCPUs (AMD EPYC).", "HSE06+SOC single point with band energies, 3 runs (8 atoms, 75 k-points): from 1.8 min (bands at 2 k-points) to 2.5 min (bands at 5 k-points) on 32 vCPUs (AMD EPYC), summing to 6.8 min.", "Together these used 3.7 vCPU-hours."]}}